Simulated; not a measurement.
{"formula": "Co2GeTa4Se12", "space_group": "C2/m", "property": "Bader charges", "method": {"name": "r²SCAN+rVV10, with Bader's analysis of the density", "program": "our DFT code", "known_error": "In our tests on over 100 crystals, our DFT code's and VASP's mean charges of an element differed by 0.01 e in the median, and by about 0.3 e at most, in perchlorates, where our DFT code's match a calculation with all the electrons."}, "notes": ["Sites are numbered by element in the order of the structure's list, and are given only where an element's atoms differ by 0.05 e or more.", "A Bader charge is not an oxidation state: in a salt it's usually smaller, and in an alloy it also counts how the atoms share the space.", "Our own script averages the atoms' charges, and gives any maximum of the density on a bond between two like atoms of a non-metal or metalloid to those atoms.", "Electrons between the atoms, as in an electride, count as an atom's unless the density has a maximum there.", "The values leave out spin–orbit coupling."], "caution": "The crystal's structure or ground state is in some doubt; see the notes after the results.", "structure": {"cell": {"a": 13.139, "b": 3.39, "c": 19.58, "beta": 107.55}, "sites": [["Co", "4i", 0.2335, 0, 0.2875], ["Ge", "2a", 0, 0, 0], ["Ta", "4i", 0.255, 0, 0.5924], ["Ta", "4i", 0.3676, 0, 0.8404], ["Se", "4i", 0.0244, 0, 0.8722], ["Se", "4i", 0.1313, 0, 0.4539], ["Se", "4i", 0.1802, 0, 0.7585], ["Se", "4i", 0.2008, 0, 0.0827], ["Se", "4i", 0.3799, 0, 0.3931], ["Se", "4i", 0.3963, 0, 0.7123]], "relaxed_in": "r²SCAN+rVV10", "starting_structure": "a calculated one from the Open Quantum Materials Database"}, "values": {"mean_charges_e": {"Co": 0.23, "Ge": 0.55, "Ta": 1.74, "Se": -0.66}, "charges_of_unlike_sites_e": {"Ta1": 1.77, "Ta2": 1.71, "Se1": -0.72, "Se2": -0.82, "Se3": -0.46, "Se4": -0.7, "Se5": -0.63, "Se6": -0.66}, "mean_basin_volumes_Å3": {"Co": 11.1, "Ge": 20.3, "Ta": 13.1, "Se": 26.7}}, "ground_state": {"method": "r²SCAN+rVV10", "program": "our DFT code", "energy_above_hull_meV_per_atom": 44, "magnetic_order": "none"}, "notes_on_the_results": {"notes": ["The remaining notes are on the crystal's structure and ground state.", "The ground state's bands, in r²SCAN+rVV10, touch or overlap only slightly, and that functional can close a real gap."]}, "run_times": {"this_property": ["Our DFT code, r²SCAN+rVV10 single point with Bader charges (19 atoms, 216 k-points): 59 s on 16 vCPUs (Intel Xeon)."]}}